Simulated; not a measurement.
{"formula": "Mg4AgIn2", "space_group": "Cmmm", "property": "electric field gradients and quadrupole couplings", "method": {"name": "r²SCAN", "program": "dft", "known_error": "In our tests on 74 crystals, 83 quadrupole couplings of various elements lay typically 10% from the measured ones, and within 25% four times in five, though small ones can be far off."}, "notes": ["The gradients are for atoms at rest. Vzz is the tensor's principal value of largest size. A coupling is the size of eQVzz/h, for the isotope's tabulated quadrupole moment Q (Stone, IAEA, INDC(NDS)-0833, 2021). A site's number counts its element's sites in the structure's order.", "Spin–orbit coupling is left out, which can move the gradients at and beside In. In our tests it moved some heavy elements' by next to nothing, and Bi's in Bi₂Se₃ by over half."], "caution": "Some of these results are doubtful; see the notes after them.", "structure": {"cell": {"a": 7.844, "b": 8.622, "c": 4.671}, "sites": [["Mg", "4e", 0.25, 0.25, 0], ["Mg", "4j", 0, 0.1986, 0.5], ["Ag", "2a", 0, 0, 0], ["In", "4h", 0.3068, 0, 0.5]], "relaxed_in": "r²SCAN", "starting_structure": "a calculated one from the Alexandria database"}, "values": {"sites": {"Mg1": {"Vzz_1e21_V_per_m2": 1.52, "asymmetry": 0.71, "isotope": "25Mg", "quadrupole_coupling_size_MHz": 7.31, "highest_NQR_line_MHz": 2.03}, "Mg2": {"Vzz_1e21_V_per_m2": 0.57, "asymmetry": 0.38, "isotope": "25Mg", "quadrupole_coupling_size_MHz": 2.73, "highest_NQR_line_MHz": 0.796}, "Ag": {"Vzz_1e21_V_per_m2": -3.67, "asymmetry": 0.85}, "In": {"Vzz_1e21_V_per_m2": -9.71, "asymmetry": 0.37, "Vzz_axis": "along b", "isotope": "115In", "quadrupole_coupling_size_MHz": 181, "highest_NQR_line_MHz": 29.9}}}, "ground_state": {"method": "r²SCAN", "program": "dft", "energy_above_hull_meV_per_atom": 73, "magnetic_order": "none"}, "notes_on_the_results": {"notes": ["By Löwdin's projections, In's p orbital along the axis of Vzz holds 1.20 electrons, and the two across it 0.96 each on average. These counts move charge from anions to cations, so they compare only between sites with like neighbours, and to about 0.03 electron. In our tests such counts followed large changes of a gradient, but not always those of about 10%.", "At Mg1, Mg2 and Ag, a coarser mesh of k-points may change the gradient by up to a quarter, or by 0.04 × 10²¹ V/m² where it is small.", "Where the asymmetry is near 1, Vzz's sign and axis say little."]}, "run_times": {"this_property": ["r²SCAN single point with electric field gradients, 2 runs (7 atoms): 13 s (1,152 k-points) and 16 s (2,548 k-points) on 16 vCPUs (AMD EPYC).", "r²SCAN single point (7 atoms, 600 k-points): 25 s on 4 vCPUs (AMD EPYC).", "Together these used 9.4 vCPU-minutes."]}}